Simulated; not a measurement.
{"formula": "CrIr2Al8", "space_group": "Immm", "property": "plasma frequency and Fermi velocity", "method": {"name": "r²SCAN", "program": "The DFT code and BoltzTraP2 26.3.1", "known_error": "In our tests on 28 metals, its plasma frequencies missed the measured ones by 13% in the median and were mostly too high, most of all in the magnets Fe and FeSn, at 1.7 and 2.6 times the measured."}, "notes": ["BoltzTraP2 interpolated the bands from 770 irreducible k-points. The sums over the Fermi surface are at 300 K, without spin–orbit coupling. The plasma frequency is Drude's, unscreened. All electrons are taken to have one mean free path λ, which isn't calculated. Correlations that make electrons heavier are left out.", "These are the figures of the magnetic order that is given, and can change much with that order.", "The remaining notes are on the crystal's structure and ground state.", "r²SCAN puts the magnetic metals Cr, Fe and Co too low in energy beside many of their compounds, so one that has been made can seem unstable, most of all where that element is among its competing phases.", "r²SCAN can give a metal moments that are too large, or that the real one lacks, and can choose the wrong order."], "structure": {"cell": {"a": 4.028, "b": 7.409, "c": 10.863}, "sites": [["Cr", "2a", 0, 0, 0], ["Ir", "4i", 0, 0, 0.2983], ["Al", "4h", 0, 0.1877, 0.5], ["Al", "4j", 0.5, 0, 0.1438], ["Al", "8l", 0, 0.2785, 0.1583]], "relaxed_in": "r²SCAN", "starting_structure": "a calculated one from the Alexandria database"}, "values": {"plasma_frequency_eV": 2.63, "rms_fermi_velocity_1e5_m_per_s": 5.92, "resistivity_times_mean_free_path_1e-16_ohm_m2": 44.2, "lowest_plasma_frequency_eV": 0.96, "highest_plasma_frequency_eV": 4.19, "resistivity_times_mean_free_path_along_best_axis_1e-16_ohm_m2": 18.1, "resistivity_times_mean_free_path_along_worst_axis_1e-16_ohm_m2": 271}, "ground_state": {"method": "r²SCAN", "program": "dft", "energy_above_hull_meV_per_atom": 32, "magnetic_order": "antiferromagnetic"}, "notes_on_the_results": {"notes": ["The plasma frequency is 4.19 eV along a, 1.52 along c and 0.96 along b, with a root mean square of 2.63. On their own k-mesh, these sums have 0.11 states per eV and atom at the Fermi level.", "The resistivity times λ is 18.1 × 10⁻¹⁶ Ω m² along a, 114 along c and 271 along b, with a harmonic mean of 44.2."]}, "run_times": {"this_property": ["r²SCAN single point with band energies, 8 runs (22 atoms, 270 k-points, spin-polarised): from 25 s (bands at 126 k-points) to 47 s (bands at 320 k-points) on 16 vCPUs (AMD EPYC), summing to 5.1 min.", "BoltzTraP2, band interpolation and Boltzmann transport, 4 runs (22 atoms): from 4 s (12 bands, 54 irreducible k-points) to 8 s (14 bands, 770 irreducible k-points) on 4 vCPUs (AMD EPYC), summing to 21 s.", "Together these used 83 vCPU-minutes."]}}